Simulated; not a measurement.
{"formula": "Mg3In4Sn", "space_group": "C2/m", "property": "Mössbauer parameters", "of": {"nucleus": "119Sn"}, "method": {"name": "r²SCAN", "program": "dft", "known_error": "In our tests its isomer shifts missed 27 measured ones by 0.12 mm/s on average, and its splittings were typically a quarter off, and too large for tin(II)."}, "notes": ["The parameters are for atoms at rest. Velocities are for the γ ray of 23.87 keV. The splitting has the sign of eQVzz, for the excited level's tabulated quadrupole moment Q of −132 mb (Stone, IAEA, INDC(NDS)-0833, 2021).", "The isomer shift is against CaSnO₃ or SnO₂, from the density at the nucleus by a straight line that is fitted to the measured shifts of 27 sites. How well it ranks similar crystals hasn't been tested.", "Spin–orbit coupling is left out, which can move the gradients at and beside In and Sn. In our tests it moved some heavy elements' by next to nothing, and Bi's in Bi₂Se₃ by over half."], "structure": {"cell": {"a": 21.103, "b": 3.324, "c": 5.431, "beta": 92.8}, "sites": [["Mg", "2a", 0, 0, 0], ["Mg", "4i", 0.1245, 0, 0.3965], ["In", "4i", 0.251, 0, 0.7458], ["In", "4i", 0.3764, 0, 0.0999], ["Sn", "2d", 0, 0.5, 0.5]], "relaxed_in": "r²SCAN", "starting_structure": "a calculated one from the Alexandria database"}, "values": {"sites": {"Sn": {"isomer_shift_mm_per_s": 2.46, "quadrupole_splitting_mm_per_s": 0.77, "Vzz_1e21_V_per_m2": -9.23, "asymmetry": 0.07, "Vzz_axis": "at 46° to its shortest bond (to Mg)"}}}, "ground_state": {"method": "r²SCAN", "program": "dft", "energy_above_hull_meV_per_atom": 63, "magnetic_order": "none"}, "notes_on_the_results": {"notes": ["By Löwdin's projections, Sn's valence shell holds 1.72 s and 3.29 p electrons, of which the p orbital along the axis of Vzz holds 1.30 electrons, and the two across it 0.99 each on average. These counts move charge from anions to cations, so they compare only between sites with like neighbours, and to about 0.03 electron. In our tests such counts followed large changes of a gradient, but not always those of about 10%. In a few test crystals an s electron was worth about +3.6 mm/s of shift, and a p electron −0.4."]}, "run_times": {"this_property": ["r²SCAN single point with electric field gradients, 2 runs (8 atoms): 14 s (1,120 k-points) and 27 s (2,160 k-points) on 16 vCPUs (AMD EPYC).", "r²SCAN single point (8 atoms, 512 k-points): 12 s on 16 vCPUs (AMD EPYC).", "Together these used 14 vCPU-minutes."]}}